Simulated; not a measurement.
{"formula": "Ca2MnGeO6", "space_group": "P2_1/c", "property": "magnetic ordering temperature, exchange couplings and magnons", "method": {"name": "r²SCAN+U (U = 1.7 eV on Mn) fit to collinear orders' energies, with a classical Monte Carlo", "program": "The DFT code and UppASD 6.0.2", "known_error": "On oxides and fluorides with a U it was mostly too low, and came within a quarter of the measured ordering temperature for 7 of 9 in our first test but only 1 of 11 in a second, where it gave 0.1 to 2 times the measured one, and it was far too high for a ferromagnetic iodide."}, "notes": ["The couplings are from the energies of collinear orders, with the relaxed crystal held. 18 runs were made, in cells of up to 40 atoms. The k-meshes have 24 to 48 points.", "The Curie–Weiss temperature is much rougher than an ordering temperature, and can have the wrong sign where couplings compete.", "A coupling's neighbours are the number of such pairs that an atom of its first site has, on average.", "With the same couplings, quantum spins S would have mean-field and Curie–Weiss temperatures (S + 1)/S times as large as these classical ones.", "With a U the couplings and magnons may still be too strong. Classical spins order too low, which can hide that in the temperature.", "The remaining notes are on the crystal's structure and ground state.", "In our tests on oxides, the gap in r²SCAN with a U missed measured ones by 0.5 eV on average, and was about as often too wide as too narrow.", "r²SCAN+U can choose the wrong magnetic order, or give one to a crystal that really has none."], "values": {"curie_temperature_K": 21, "mean_field_temperature_K": 27, "curie_weiss_temperature_K": 27, "model_keeps_the_order": true, "magnon_bandwidth_meV": 6.3, "spin_wave_stiffness_meV_Å2": 21, "exchange_stiffness_pJ_per_m": 0.25, "mean_spins_with_what_they_induce_μB": {"Mn": 3.0}, "chief_couplings": [{"pair": "Mn–Mn", "distance_Å": 5.27, "neighbours": 4, "J_meV": 0.64}, {"pair": "Mn–Mn", "distance_Å": 5.27, "neighbours": 2, "J_meV": 0.63}, {"pair": "Mn–Mn", "distance_Å": 5.27, "neighbours": 4, "J_meV": 0.54}, {"pair": "Mn–Mn", "distance_Å": 5.29, "neighbours": 2, "J_meV": 0.47}, {"pair": "Mn–Mn", "distance_Å": 7.44, "neighbours": 2, "J_meV": 0.02}, {"pair": "Mn–Mn", "distance_Å": 7.46, "neighbours": 2, "J_meV": -0.01}]}, "structure": {"cell": {"a": 5.261, "b": 5.289, "c": 9.114, "beta": 125.23}, "sites": [["Ca", "4e", 0.2428, 0.0369, 0.75], ["Mn", "2a", 0, 0, 0], ["Ge", "2d", 0.5, 0, 0.5], ["O", "4e", 0.1775, 0.2125, 0.4638], ["O", "4e", 0.2518, 0.7146, 0.4635], ["O", "4e", 0.3209, 0.0124, 0.251]], "relaxed_in": "r²SCAN+U (U = 1.7 eV on Mn)", "starting_structure": "a calculated one from the Alexandria database"}, "ground_state": {"method": "r²SCAN+U", "program": "dft", "energy_above_hull_meV_per_atom": 50, "magnetic_order": "ferromagnetic"}, "notes_on_the_results": {"notes": ["They are fitted to E = −Σ J e·e over pairs of unit vectors, so a positive J favours parallel spins. There are 7 couplings, out to 9.1 Å, which take in those of longer bonds. Of the couplings, 1 is too small to tell from none, and taken as none. The fit has no separate term for 4 bonds within that reach, the shortest at 7.46 Å, so their couplings are either missing or taken in by others. The fit misses the energies by 0.01 meV per spin, where those energies span 4.7 meV per spin.", "All of one atom's couplings add up to: Mn +6.92 meV.", "In the model this order is stable against every small turn, so no spiral, canting or other order lies lower.", "The magnons are from linear spin-wave theory without anisotropy. Their stiffness is the geometric mean of three principal values that run from 19 to 24 meV Å²."]}, "run_times": {"this_property": ["r²SCAN+U single point, 17 runs (spin-polarised): from 9 s to 20 s (both of those: 40 atoms, 24 k-points) on 16 vCPUs (AMD EPYC), summing to 4.1 min.", "r²SCAN+U single point (20 atoms, 48 k-points, spin-polarised): 20 s on 4 vCPUs (AMD EPYC).", "UppASD, classical Heisenberg Monte Carlo temperature scan with the model's ground state and spin waves (2 spins and 16 couplings per cell, supercells of some thousands of spins): 36 s on 16 vCPUs (AMD EPYC).", "Together these used 77 vCPU-minutes."]}}